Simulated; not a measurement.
{"formula": "NbVNi6", "space_group": "Pmm2", "property": "plasma frequency and Fermi velocity", "method": {"name": "r²SCAN", "program": "The DFT code and BoltzTraP2 26.3.1", "known_error": "In our tests on 28 metals, its plasma frequencies missed the measured ones by 13% in the median and were mostly too high, most of all in the magnets Fe and FeSn, at 1.7 and 2.6 times the measured."}, "notes": ["BoltzTraP2 interpolated the bands from 936 irreducible k-points. The sums over the Fermi surface are at 300 K, without spin–orbit coupling. The plasma frequency is Drude's, unscreened. All electrons are taken to have one mean free path λ, which isn't calculated. Correlations that make electrons heavier are left out."], "values": {"plasma_frequency_eV": 3.11, "rms_fermi_velocity_1e5_m_per_s": 2.34, "resistivity_times_mean_free_path_1e-16_ohm_m2": 13.7, "lowest_plasma_frequency_eV": 2.57, "highest_plasma_frequency_eV": 3.42, "resistivity_times_mean_free_path_along_best_axis_1e-16_ohm_m2": 11.1, "resistivity_times_mean_free_path_along_worst_axis_1e-16_ohm_m2": 20.4}, "structure": {"cell": {"a": 4.138, "b": 5.009, "c": 4.426}, "sites": [["Nb", "1a", 0, 0, 0], ["V", "1d", 0.5, 0.5, 0.3052], ["Ni", "1b", 0, 0.5, 0.9891], ["Ni", "1c", 0.5, 0, 0.3413], ["Ni", "2g", 0, 0.2569, 0.493], ["Ni", "2h", 0.5, 0.2587, 0.8143]], "relaxed_in": "r²SCAN", "starting_structure": "a calculated one from the Alexandria database"}, "ground_state": {"method": "r²SCAN", "program": "dft", "energy_above_hull_meV_per_atom": 16, "magnetic_order": "none"}, "notes_on_the_results": {"notes": ["The plasma frequency is 3.42 eV along b, 3.29 along a and 2.57 along c, with a root mean square of 3.11. On their own k-mesh, these sums have 0.78 states per eV and atom at the Fermi level.", "The resistivity times λ is 11.1 × 10⁻¹⁶ Ω m² along b, 12.6 along a and 20.4 along c, with a harmonic mean of 13.7."]}, "run_times": {"this_property": ["r²SCAN single point with band energies (8 atoms, 490 k-points, bands at 144 k-points): 30 s on 4 vCPUs (AMD EPYC).", "r²SCAN single point with band energies, 4 runs (8 atoms, 490 k-points): from 14 s (bands at 320 k-points) to 27 s (bands at 936 k-points) on 16 vCPUs (AMD EPYC), summing to 73 s.", "BoltzTraP2, band interpolation and Boltzmann transport, 3 runs (8 atoms, 6 bands): from 4 s (360 irreducible k-points) to 10 s (936 irreducible k-points) on 4 vCPUs (AMD EPYC), summing to 19 s.", "Together these used 23 vCPU-minutes."]}}